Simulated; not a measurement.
{"formula": "PbAsO2F", "space_group": "Cmcm", "property": "spin–orbit splittings at the band edges", "method": {"name": "r²SCAN with spin–orbit coupling", "program": "dft", "known_error": "In our tests on 11 semiconductors with no atom heavier than tellurium, r²SCAN's split-off energies were typically 5% under the measured ones (in Carrier and Wei, arXiv:cond-mat/0403409), while its gaps are usually too narrow, and its spin splittings have had only one test against measurement (Sakano et al., arXiv:1205.3005)."}, "notes": ["The bands, and so the gap, were made self-consistent with spin–orbit coupling, with no atom moved.", "The crystal has an inversion, which with time reversal keeps every level twofold, so no band's spins are split.", "The remaining notes are on the crystal's structure and ground state.", "The gap in r²SCAN is typically 20 to 30% too narrow, by our tests.", "With spin–orbit coupling a gap in r²SCAN is usually too narrow, so it needn't be nearer the real one than the gap without."], "values": {"r²SCAN_gap_without_the_coupling_eV": 2.66, "r²SCAN_gap_with_the_coupling_eV": 2.4, "valence_top_at": "Γ", "conduction_bottom_at": "Γ", "valence_spin_splitting_meV": 0, "valence_spin_splitting_coefficient_α_eV_Å": 0, "conduction_spin_splitting_meV": 0, "conduction_spin_splitting_coefficient_α_eV_Å": 0}, "structure": {"cell": {"a": 5.263, "b": 11.516, "c": 5.023}, "sites": [["Pb", "4c", 0, 0.1491, 0.25], ["As", "4c", 0, 0.4314, 0.25], ["O", "8e", 0.2748, 0, 0], ["F", "4c", 0, 0.7585, 0.25]], "relaxed_in": "r²SCAN", "starting_structure": "a guess, made by putting other elements into a known structure and scaling its cell"}, "ground_state": {"method": "r²SCAN", "program": "dft", "energy_above_hull_meV_per_atom": 145, "magnetic_order": "none"}, "notes_on_the_results": {"notes": ["Without the coupling, neither edge is a threefold level that lies clear of the other bands, so no split-off energy is given."]}, "run_times": {"this_property": ["r²SCAN+SOC single point with band energies (10 atoms, 64 k-points, with a search for the band edges over many further k-points): 9 s on 16 vCPUs (Intel Xeon)."]}}